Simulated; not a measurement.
{"formula": "K3Na2ZnF9", "space_group": "P-3m1", "property": "magnetic ground state among collinear orders", "method": {"name": "r²SCAN", "program": "dft", "known_error": "On oxides and halides that come out as metals without a U in our tests, it told rightly whether a magnet has a net moment or is an antiferromagnet in 25 of 44, and gave moments to 32 of 38 that have no magnetic order. Its competing phases and elements may have used any of our builds. Put on one zero, their energies agreed within 0.13 meV per atom in nine of ten, but about one magnetic run in fifty ended in another state."}, "notes": ["The moments are spins alone, and a site's is that within a sphere whose radius is about 0.4 of its atom's shortest bond.", "A label such as F1 counts that element's sites, in the structure's order.", "Without a U, r²SCAN can turn an insulating oxide or halide with moments into a metal.", "r²SCAN can give a metal moments that are too large, or that the real one lacks, and can choose the wrong order."], "caution": "Some of these results are doubtful; see the notes after them.", "structure": {"cell": {"a": 5.833, "c": 7.41}, "sites": [["K", "1a", 0, 0, 0], ["K", "2d", "1/3", "2/3", 0.3129], ["Na", "2d", "1/3", "2/3", 0.8157], ["Zn", "1b", 0, 0, 0.5], ["F", "3e", 0.5, 0, 0], ["F", "6i", 0.1543, 0.8457, 0.6481]], "relaxed_in": "r²SCAN", "starting_structure": "a calculated one from the Alexandria database"}, "values": {"magnetic_order": "ferromagnetic", "kind_of_order_is_decided_in_this_method": true, "net_moment_μB_per_formula_unit": 2.0, "magnetisation_T": 0.11, "site_moments_μB": {"Zn": 0.34, "F1": 0.25, "F2": 0.15}, "spin_polarisation_at_fermi_level_percent": -100, "whole_band_gap_of_the_insulating_spin_eV": 7.78, "list_of_orders": [{"order": "parallel spins", "energy_meV_per_magnetic_atom": 0}, {"order": "spins opposed in none of the Zn–Zn pairs at 5.83 Å and half at 7.41 Å", "energy_meV_per_magnetic_atom": 60}, {"order": "spins opposed in 2/3 of the Zn–Zn pairs at 5.83 Å and all at 7.41 Å", "energy_meV_per_magnetic_atom": 73}, {"order": "spins opposed in 2/3 of the Zn–Zn pairs at 5.83 Å and none at 7.41 Å", "energy_meV_per_magnetic_atom": 119}]}, "ground_state": {"method": "r²SCAN", "program": "dft", "energy_above_hull_meV_per_atom": 45}, "notes_on_the_results": {"notes": ["By their coarse meshes of k-points, the list's energies can be several meV off.", "The polarisation is averaged over about 0.1 eV, and is negative since it favours the minority spin.", "This is the lowest state found from eight collinear starts. The list's distances and energies, per Zn, are from rougher runs with fewer k-points, on the structure relaxed from parallel spins. With the two compared states relaxed and with the full k-points, the best other state (spins opposed in 2/3 of the pairs at 5.83 Å and all at 7.41 Å) lies 50 meV per Zn higher. The list leaves out further states, from +119 up.", "The best other state, which lay at +73 meV per Zn in the rougher runs, has relaxed into a structure that differs from the ground state's by a strain of up to 2.9% and shifts of up to 0.09 Å. A start with parallel spins that is relaxed from there reaches no clearly lower form.", "The Zn ions lie on a symmetry axis and, by a rough count from the net moment, may have their d level partly filled. Uniform strains that split it led to no clearly lower state, but no run started from a Jahn–Teller distortion that alternates from ion to ion. So r²SCAN could have missed a gap that needs such a distortion, or an order of the orbitals or charges.", "The ground state's Fermi level lies about 0.2 eV below a gap of about 7.0 eV, with 2 holes between them for every 15 atoms. It is a half-metal, with its gap in the majority spin."]}}